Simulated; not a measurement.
{"formula": "Y6AsP2Te3", "space_group": "C2/m", "property": "orbital make-up of the electronic states", "method": {"name": "r²SCAN+rVV10, with Löwdin's projections of the states", "program": "our DFT code", "known_error": "In our tests on 61 crystals, our DFT code and VASP agreed within 0.05 eV on a centre and 1 point on a share nine times in ten, but another choice of orbitals often changes a share by 10 to 60% of itself, and typically moves a centre by 0.1 eV, or by 0.3 for an early metal's d and 0.7 for a metal's p."}, "notes": ["Our DFT code projects the states on free atoms' orbitals, made orthogonal by Löwdin's method, and our own script averages over energy, so counts and shares are approximate.", "A shell's centre is the mean energy of the middle 80% of its filled states, over all its element's atoms, and its marks are the means around their 10% and 90% points. Its count includes its share of the bonds, so a formally empty shell has one too.", "Energies are from the Fermi level, and states are counted down to −17 eV. A shell may have gaps between its marks, so its centre is a mean and needn't be a level. Weight in a distant band can pull a mark far out, and the centre too.", "Densities of states are of both spins, and are converged to about 5%, except beside narrow peaks and in dips. Those at the Fermi level are averaged over about 0.1 eV, so beside a steep edge they take in its tail.", "The rest of the states lies in shells that aren't named, such as most elements' outer s, or in no orbital, as between the atoms. Most metals' empty p shells aren't projected on, so their neighbours' counts and shares take in part of that weight.", "The d shell of Y is wide enough to take in part of the neighbours' states, so its weight in the filled states and at the Fermi level can be too high.", "These states are calculated without spin–orbit coupling, which would split Te 5p."], "values": {"filled_shells": {"Y 4d": {"electrons_per_atom": 2.1, "centre_eV": null, "lower_mark_eV": null, "upper_mark_eV": -0.4}, "As 4s": {"electrons_per_atom": 1.5, "centre_eV": -11.4, "lower_mark_eV": -11.5, "upper_mark_eV": -10.9}, "As 4p": {"electrons_per_atom": 3.9, "centre_eV": -3.26, "lower_mark_eV": -4.7, "upper_mark_eV": -2.5}, "P 3p": {"electrons_per_atom": 4.0, "centre_eV": -3.42, "lower_mark_eV": -4.7, "upper_mark_eV": -2.7}, "Te 5s": {"electrons_per_atom": 1.6, "centre_eV": -12.38, "lower_mark_eV": -12.8, "upper_mark_eV": -11.8}, "Te 5p": {"electrons_per_atom": 4.6, "centre_eV": -3.98, "lower_mark_eV": -5.3, "upper_mark_eV": -2.6}}, "states_at_the_fermi_level_per_eV_per_atom": 0.38, "mean_states_per_eV_per_atom_in_ranges_from_the_fermi_level": {"−1.5 to 0 eV": 0.17, "−0.3 to 0 eV": 0.35, "0 to 0.3 eV": 0.39, "0 to 1.5 eV": 0.46}, "shares_at_the_fermi_level_percent": {"Y 4d": 84, "Te 5p": 6, "P 3p": 3, "As 4p": 2, "the rest": 6}, "states_at_the_fermi_level_per_eV_per_atom_of_its_element": {"Y 4d": 0.63, "As 4s": 0.004, "As 4p": 0.078, "P 3p": 0.06, "Te 5s": 0.004, "Te 5p": 0.087}}, "structure": {"cell": {"a": 7.163, "b": 12.401, "c": 7.423, "beta": 108.79}, "sites": [["Y", "4i", 0.2683, 0, 0.7877], ["Y", "8j", 0.241, 0.1695, 0.2133], ["As", "2a", 0, 0, 0], ["P", "4g", 0, 0.3331, 0], ["Te", "2d", 0, 0.5, 0.5], ["Te", "4h", 0, 0.165, 0.5]], "relaxed_in": "r²SCAN+rVV10", "starting_structure": "a calculated one from the Alexandria database"}, "ground_state": {"method": "r²SCAN+rVV10", "program": "our DFT code", "energy_above_hull_meV_per_atom": 15, "magnetic_order": "none"}, "notes_on_the_results": {"notes": ["Part of Y 4d lies far down, among the s bands, which pull its lower mark down to −9.2 eV, and can pull its centre too, which comes out at −3.47 eV, so neither is given as a value.", "Within 1.5 eV of the Fermi level the density of states, per eV and atom and averaged over about 0.1 eV, is highest (0.66) at the upper end of that range. Within 1.5 eV of the Fermi level it is lowest (0.006) at −1.40 eV."]}, "run_times": {"this_property": ["Our DFT code, r²SCAN+rVV10 single point with density of states (12 atoms, 180 k-points, 1,210-point k-mesh for the density of states): 60 s on 16 vCPUs (AMD EPYC)."]}}